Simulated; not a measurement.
{"formula": "Au2AlSn", "space_group": "P2_1/m", "property": "optical response and colour of a metal", "method": {"name": "r²SCAN", "program": "dft", "known_error": "In our tests on 21 metals, its reflectance near 633 nm missed the measured one by 4 percentage points in the median, but by 19 to 28 in copper, TiN and AuAl₂, and in an earlier test by 38 in VN."}, "notes": ["The spectrum is that of independent particles, without local fields or spin–orbit coupling. The free electrons' damping isn't calculated, but taken as 0.1 eV. The transitions between bands are smeared by 0.1 eV, and their lifetimes, which would smooth peaks and dips, are left out.", "A reflectance is a flat surface's at normal incidence, and the colour is that of its mirror reflection in daylight. They and ε are means over polarisations. The film is free-standing and has that mean ε, and the sunlight is AM1.5G. The sphere is far smaller than the wavelength, and a value for a range is a mean over photon energy.", "r²SCAN puts the filled d bands of Au too high, so any transitions from them begin too low, in a true metal by some tenths of an eV.", "The lowest plasmon is taken as the first energy at which ε₁ rises through zero with an ε₂ under 2, or under 5 if that zero is sharp. The strongest peak of energy loss can lie far higher. Over 8 eV ε₁ often grazes zero, so the plasmon can be many eV wide, and another zero could have counted. Its energy hasn't been tested against measurement."], "structure": {"cell": {"a": 5.486, "b": 4.177, "c": 7.142, "beta": 108.63}, "sites": [["Au", "2e", 0.1808, 0.25, 0.2546], ["Au", "2e", 0.2035, 0.25, 0.8336], ["Al", "2e", 0.6961, 0.25, 0.9277], ["Sn", "2e", 0.7182, 0.25, 0.4289]], "relaxed_in": "r²SCAN", "starting_structure": "a calculated one from the Alexandria database"}, "values": {"unscreened_plasma_energy_of_free_electrons_eV": 6.39, "least_unscreened_plasma_energy_over_polarisations_eV": 5.61, "polarisation_of_plasmon_and_onset": "in the direction in which the crystal conducts best", "lowest_plasmon_eV": 12.22, "interband_onset_eV": null, "reflectance_percent": {"450 nm": 72, "550 nm": 74, "633 nm": 74, "650 nm": 74}, "permittivity_at_633_nm": {"ε1": -21, "ε2": 26}, "interband_ε2": {"0.5 eV": 104, "0.75 eV": 84, "1 eV": 65, "1.25 eV": 48, "1.5 eV": 39, "2 eV": 25, "3 eV": 12, "5 eV": 4.3}, "plasmonic_quality_−ε1/ε2_at_633_nm": 0.8, "colour_CIELAB": {"L*": 89, "a*": 0, "b*": 1, "C*": 1}, "sunlight_absorbed_by_an_opaque_piece_percent": 24, "daylight_through_a_10_nm_film_percent": 16, "width_of_hyperbolic_range_eV": 0.0, "absorption_of_a_small_sphere_in_water_um2_per_um3": {"400 to 700 nm": 10, "700 to 1350 nm": 2.5}, "mean_interband_ε2_from_800_to_2500_nm": 66}, "ground_state": {"method": "r²SCAN", "program": "dft", "energy_above_hull_meV_per_atom": 58, "magnetic_order": "none"}, "notes_on_the_results": {"notes": ["The free electrons' plasma energy is 6.39 eV (6.9 along b, 6.5 along c and 5.6 perpendicular to the bc plane). The plasmon is given for light polarised in the direction in which the crystal conducts best. With the transitions between bands, the lowest plasmon lies at 12.22 eV, where that polarisation's ε₁ rises through zero and ε₂, with the free electrons' part, is 1.2.", "For light polarised in the direction in which the crystal conducts best, the ε₂ of the transitions between bands is already over 1 at 0.3 eV, the lowest energy that is looked at, so no onset is given. A clear window, in which it stays under 1 just above the plasmon, is looked for only where the plasmon lies under 5 eV.", "At 633 nm, by axis, ε is −31 + 26i at 3° from c, −17 + 23i along b and −14 + 29i nearly perpendicular to the bc plane. Depending on the polarisation, the reflectance runs from 69 to 81%, a contrast of 11 points by the unrounded values.", "The absorption of a small sphere of it in water has no strong, clear peak between 0.5 and 5 eV, but rises to 127 μm² per μm³ by 5 eV. The sphere's plasmon needs ε₁ near −3.5 and a small ε₂."]}, "run_times": {"this_property": ["r²SCAN single point with independent-particle optics (8 atoms, 420 k-points, 210-point k-mesh for the optics, 103 bands, k·p interpolation between the k-points): 96 s on 4 vCPUs (AMD EPYC)."]}}